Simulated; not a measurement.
{"formula": "MnFePd4Ga2", "space_group": "P4/mmm", "property": "magnetic ground state among collinear orders", "method": {"name": "r²SCAN", "program": "dft", "known_error": "On metals of V to Ni other than oxides and halides in our tests, it told rightly whether a magnet has a net moment or is an antiferromagnet in 82 of 96, made strong magnets' net moments 14% too large on average, and gave moments to 13 of 22 that have no magnetic order. Its competing phases and elements may have used any of our builds. Put on one zero, their energies agreed within 0.13 meV per atom in nine of ten, but about one magnetic run in fifty ended in another state."}, "notes": ["The moments are spins alone, and a site's is that within a sphere whose radius is about 0.4 of its atom's shortest bond.", "A label such as Ga2 counts that element's sites, in the structure's order.", "Moments that are too large can reverse the polarisation's sign, as they do in iron.", "r²SCAN puts the magnetic metals Cr, Fe and Co too low in energy beside many of their compounds, so one that has been made can seem unstable, most of all where that element is among its competing phases.", "In our tests r²SCAN made most magnetic metals' net moments too large, a few by over half. A weak moment can be several times too large, and even a large one may not be real."], "caution": "Some of these results are doubtful; see the notes after them.", "structure": {"cell": {"a": 4.394, "c": 5.963}, "sites": [["Mn", "1a", 0, 0, 0], ["Fe", "1d", 0.5, 0.5, 0.5], ["Pd", "4i", 0, 0.5, 0.2569], ["Ga", "1b", 0, 0, 0.5], ["Ga", "1c", 0.5, 0.5, 0]], "relaxed_in": "r²SCAN", "starting_structure": "a calculated one from the Open Quantum Materials Database"}, "values": {"magnetic_order": "ferromagnetic", "kind_of_order_is_decided_in_this_method": true, "net_moment_μB_per_formula_unit": 7.9, "magnetisation_T": 0.8, "site_moments_μB": {"Mn": 4.13, "Fe": 3.3, "Pd": 0.13, "Ga2": -0.05}, "spin_polarisation_at_fermi_level_percent": -13, "list_of_orders": [{"order": "parallel spins", "energy_meV_per_magnetic_atom": 0}, {"order": "spins opposed in half of the Fe–Mn pairs at 4.31 Å, all of the Mn–Mn pairs at 4.39 Å and none of the Fe–Fe pairs at 4.39 Å", "energy_meV_per_magnetic_atom": 35}, {"order": "spins opposed in half of the Fe–Mn pairs at 4.31 Å, none of the Mn–Mn pairs at 4.39 Å and none of the Fe–Fe pairs at 4.39 Å", "energy_meV_per_magnetic_atom": 37}, {"order": "Fe opposed to Mn (spins opposed in all of the Fe–Mn pairs at 4.31 Å, none of the Mn–Mn pairs at 4.39 Å and none of the Fe–Fe pairs at 4.39 Å)", "energy_meV_per_magnetic_atom": 62}]}, "ground_state": {"method": "r²SCAN", "program": "dft", "energy_above_hull_meV_per_atom": 59}, "notes_on_the_results": {"notes": ["By their coarse meshes of k-points, the list's energies can be several meV off.", "The polarisation is averaged over about 0.1 eV, and is negative since it favours the minority spin.", "This is the lowest state found from ten collinear starts. The list's distances and energies, per Mn or Fe atom, are from rougher runs with fewer k-points, on the structure relaxed from parallel spins. With the two compared states relaxed and with the full k-points, the best other state (spins opposed in half of the Fe–Mn pairs at 4.31 Å, none of Mn–Mn at 4.39 Å and none of Fe–Fe at 4.39 Å) lies 24 meV per Mn or Fe atom higher. The list leaves out further states, from +39 up.", "The best other state, which lay at +37 meV per Mn or Fe atom in the rougher runs, has relaxed into a structure that differs from the ground state's by a strain of up to 3.8%. A start with parallel spins that is relaxed from there reaches no clearly lower form."]}}